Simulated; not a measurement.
{"formula": "Pd2PtBi4", "space_group": "C2/m", "property": "Bader charges", "method": {"name": "r²SCAN+rVV10, with Bader's analysis of the density", "program": "our DFT code", "known_error": "In our tests on over 100 crystals, our DFT code's and VASP's mean charges of an element differed by 0.01 e in the median, and by about 0.3 e at most, in perchlorates, where our DFT code's match a calculation with all the electrons."}, "notes": ["Sites are numbered by element in the order of the structure's list, and are given only where an element's atoms differ by 0.05 e or more.", "A Bader charge is not an oxidation state: in a salt it's usually smaller, and in an alloy it also counts how the atoms share the space.", "Our own script averages the atoms' charges, and gives any maximum of the density on a bond between two like atoms of a non-metal or metalloid to those atoms.", "Electrons between the atoms, as in an electride, count as an atom's unless the density has a maximum there.", "The values leave out spin–orbit coupling."], "values": {"mean_charges_e": {"Pd": -0.47, "Pt": -0.79, "Bi": 0.43}, "charges_of_unlike_sites_e": {"Bi1": 0.39, "Bi2": 0.47}, "mean_basin_volumes_Å3": {"Pd": 20.3, "Pt": 22.3, "Bi": 26.6}}, "structure": {"cell": {"a": 13.192, "b": 4.212, "c": 7.115, "beta": 120.98}, "sites": [["Pd", "4i", 0.2568, 0, 0.2771], ["Pt", "2a", 0, 0, 0], ["Bi", "4i", 0.1143, 0, 0.4619], ["Bi", "4i", 0.3707, 0, 0.0353]], "relaxed_in": "r²SCAN+rVV10", "starting_structure": "a calculated one from the Alexandria database"}, "ground_state": {"method": "r²SCAN+rVV10", "program": "our DFT code", "energy_above_hull_meV_per_atom": 46, "magnetic_order": "none"}, "run_times": {"this_property": ["Our DFT code, r²SCAN+rVV10 single point with Bader charges (7 atoms, 540 k-points): 18 s on 16 vCPUs (Intel Xeon)."]}}